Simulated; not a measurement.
{"formula": "Bi2O2S", "space_group": "P-3m1", "property": "infrared spectrum", "method": {"name": "r²SCAN, from the harmonic vibrations at Γ and the Born charges", "program": "dft", "known_error": "In our tests of r²SCAN on 200 measured infrared and Raman lines of 41 crystals, half of the frequencies were within 1.6% and nine in ten within 7%, soft ones worst, but no intensity was compared with a measurement."}, "notes": ["By symmetry, the optical modes are 2A1g + 2Eg, seen in Raman spectra alone; and 2A2u + 2Eu, seen in infrared spectra alone.", "Only a few kinds of bond are examined in naming a mode's motion, so it may also stretch others.", "The lines are at their harmonic, transverse frequencies. Stability away from Γ wasn't calculated. Intensities are areas, averaged over directions and for a mole of the formula as it's written. A relative one has the largest as 100, and is null where symmetry forbids the line. Brackets give the direction of the field that is absorbed. Only the main shares of the kinetic energy are given.", "The values leave out spin–orbit coupling.", "The remaining notes are on the crystal's structure and ground state.", "Without spin–orbit coupling, the gap in r²SCAN of a compound of Pb, Bi or Po can be far wider than the real one, as it is in PbTe and Bi₂Te₃.", "With spin–orbit coupling a gap in r²SCAN is usually too narrow, so it needn't be nearer the real one than the gap without."], "caution": "The crystal's structure or ground state is in some doubt; see the notes after the results.", "structure": {"cell": {"a": 3.964, "c": 6.794}, "sites": [["Bi", "2d", "1/3", "2/3", 0.2788], ["O", "2d", "1/3", "2/3", 0.6205], ["S", "1a", 0, 0, 0]], "relaxed_in": "r²SCAN", "starting_structure": "a calculated one from the Open Quantum Materials Database"}, "values": {"infrared_active_lines": 4, "strongest_line_cm-1": 121, "its_intensity_km_per_mol": 2792, "total_intensity_km_per_mol": 7140, "highest_polar_longitudinal_frequency_cm-1": 491, "lines": [{"frequency_cm-1": 65, "symmetry": "Eg", "relative_intensity": null, "raman_active": true, "kinetic_energy": "Bi 100%"}, {"frequency_cm-1": 82, "symmetry": "A2u (∥ c)", "relative_intensity": 76, "raman_active": false, "kinetic_energy": "S 61%, O 26%"}, {"frequency_cm-1": 121, "symmetry": "Eu (⊥ c)", "relative_intensity": 100, "raman_active": false, "kinetic_energy": "S 69%, O 19%"}, {"frequency_cm-1": 158, "symmetry": "A1g", "relative_intensity": null, "raman_active": true, "kinetic_energy": "Bi 100%"}, {"frequency_cm-1": 269, "symmetry": "Eu (⊥ c)", "relative_intensity": 49, "raman_active": false, "kinetic_energy": "O 74%, S 25%", "motion": "stretches Bi–O"}, {"frequency_cm-1": 320, "symmetry": "Eg", "relative_intensity": null, "raman_active": true, "kinetic_energy": "O 100%", "motion": "stretches Bi–O"}, {"frequency_cm-1": 374, "symmetry": "A2u (∥ c)", "relative_intensity": 30, "raman_active": false, "kinetic_energy": "O 68%, S 32%", "motion": "stretches Bi–O"}, {"frequency_cm-1": 388, "symmetry": "A1g", "relative_intensity": null, "raman_active": true, "kinetic_energy": "O 100%", "motion": "stretches Bi–O"}]}, "ground_state": {"method": "r²SCAN", "program": "dft", "energy_above_hull_meV_per_atom": 40, "magnetic_order": "none"}, "notes_on_the_results": {"notes": ["The Born charges, as means over directions and each element's atoms, are 5.46 for Bi, −3.77 for O and −3.38 for S.", "The remaining notes are on the crystal's structure and ground state.", "The crystal lies 40 meV per atom above another structure of this formula, one from the Materials Project in space group Pnnm."]}, "run_times": {"this_property": ["r²SCAN DFPT Γ-point phonons, permittivity and Born charges with their ground state (5 atoms, 196 k-points, further k-points of its own for the field's response): 17 s on 16 vCPUs (AMD EPYC).", "r²SCAN DFPT Γ-point phonons with their ground state (5 atoms, 847 k-points): 25 s on 16 vCPUs (AMD EPYC).", "Together these used 11 vCPU-minutes."]}}